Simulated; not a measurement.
{"what": "The passage of one Pt atom through monolayer 1H-NbS₂ with one S vacancy in the upper face.", "series": ["Metals through monolayer 1H-NbS₂ with one S vacancy in the upper face (the metal changes)", "Pt through openings in monolayer 1H-NbS₂ (the opening changes)", "Pt through sheets with one chalcogen vacancy in the upper face (the sheet changes)"], "method": "Plane-wave PAW DFT in our DFT code, with a smooth cutoff about 570 eV, Gaussian smearing of 0.1 eV, a dipole correction and a search for lower electronic states at each minimum and top. Structures, and every value that names no other method, are from rev-vdW-DF2 on a shifted 2×2 k-mesh, at its own lattice constant. The values of r²SCAN+rVV10, RPBE are single points at those structures, and not their own minima or saddles. RPBE has no dispersion. In our tests r²SCAN+rVV10 made cells of this sheet magnetic with no guest, which is probably false and makes that method's values noisy. Each value under energies includes the change that rev-vdW-DF2 gave on a shifted 4×4 k-mesh. The periodic cell is neutral, with one guest, and the sheet free-standing, with no substrate, metal film or field. Energies are static, with no zero-point or thermal terms, and with collinear spin and no spin–orbit coupling.", "search": "The learned potential PET-MAD-S 1.6 proposed the structures: it dropped the atom on up to ten spots of each face (or of one, where they're alike) and put it at 16 random places in the sheet, all within 2.5 Å of the defect's middle, and relaxed 14 ways through, of which 3 had their minima relaxed in DFT. The minima and tops given here were then relaxed in rev-vdW-DF2, with every atom free and the cell fixed, the tops by a climbing elastic band. The atom was also dropped into the widest channel in rev-vdW-DF2 itself. The path is the lowest over all those hops, which may be joined through copies by symmetry. Hops that looked far lower than the highest weren't climbed. No path was tried on which the atom stays behind in place of one of the sheet's, so a lower route may exist.", "lab_check": "The barriers are unchecked, as we found no measured one for a metal's passage through a known opening. Against related measurements, mostly on supported sheets or bulk crystals, r²SCAN+rVV10 missed two of our marks. Taking a top under the free atom's energy plus 0.3 eV as passable, it gave 4 of 5 reported outcomes (3 of them inferred with DFT's help), but not the only one that was blocked, Au at bilayer silica. For K on graphene it gave a binding 46% (0.46 eV) stronger, and a height just over 7% lower, than those on graphite, against marks of 25% and 7%. It met our marks on 6 bond lengths in graphene's holes (1.2% off on average; 4 are EXAFS fits of N-doped carbon powders) and on adatoms' sites and magnetism (5 of 6 right, but not Co's site).", "known_errors": "The search can miss a lower path or minimum. A second one, with other random starts and twice the effort, moved 5 of 58 random cases' barriers by over 0.1 eV: one down by 0.4 eV (53%), and four up by 8 to 14%. Another learned potential led DFT to a barrier over 0.1 eV lower in 2 of 27 (by 4 to 5%), and to such a deeper minimum in 1 of 28 (by 7% of its binding). Cells about twice as large moved 10 barriers by 0.05 eV on average (1.5% of their mean, but 45% of the smallest), and their binding energies by up to 7%, though the cases that depend most on the k-mesh weren't among them. In 4 cases VASP, on the same structures, differed by up to 0.02 eV in the barrier (at most 8%) and up to 0.13 eV in the binding energy (29% of that one).", "definitions": "A minimum counts if the guest has pulled none of the sheet's atoms from its place and lies within 3.3 Å of the defect's axis, or else only where no other was found. A landing is the lowest such one that an atom dropped from that side relaxed into, which can lie within the sheet, or at which the proposed paths stopped at over 2.1 Å from the middle on that side, if the way from there has the same top. A barrier is the path's top over that landing, so it leaves out the energy to get away again afterwards. The binding energy is the free atom's and the empty sheet's, less that of the deepest minimum that counts, which needn't lie on the path. A height is over the sheet's middle plane, as that lies about the atom. The solid metal is fcc Pt.", "empty_sheet": {"cell": "Nb16S31", "unstrained_lattice_constant_A": 3.332, "faces_are_alike": false, "widest_straight_channel_radius_to_the_nuclei_A": 1.91, "cell_moment_muB": {"rev-vdW-DF2": 0.0, "r²SCAN+rVV10": 0.02, "RPBE": 0.0}, "work_function_of_the_upper_face_eV": 6.08, "about": "This is the lowest form that was found from starts near the plain cut. One whose atoms have hopped to other sites could be lower.", "largest_move_as_the_opening_relaxed_A": 0.56}, "free_atom_moment_muB": {"rev-vdW-DF2": 2.0, "r²SCAN+rVV10": 2.0, "RPBE": 2.0}, "outcome": "On the way from below the atom meets a trap, out of which it has to climb about 2.3 eV in rev-vdW-DF2, more than the barrier from that side.", "energies": {"barrier_from_above_eV": {"rev-vdW-DF2": 2.26, "r²SCAN+rVV10": 2.45, "RPBE": 2.16}, "barrier_from_below_eV": {"rev-vdW-DF2": 0.99, "r²SCAN+rVV10": 1.14, "RPBE": 0.93}, "binding_energy_eV": {"rev-vdW-DF2": 5.78, "r²SCAN+rVV10": 5.91, "RPBE": 4.66}, "top_over_the_free_atom_eV": {"rev-vdW-DF2": -3.52, "r²SCAN+rVV10": -3.46, "RPBE": -2.51}, "deepest_minimum_over_the_solid_metal_eV": {"rev-vdW-DF2": 0.13}, "top_over_the_solid_metal_eV": {"rev-vdW-DF2": 2.39}, "deepest_minimum_over_an_adatom_on_the_perfect_sheet_eV": {"rev-vdW-DF2": -1.51, "r²SCAN+rVV10": -1.97, "RPBE": -1.38}, "top_over_an_adatom_on_the_perfect_sheet_eV": {"rev-vdW-DF2": 0.75, "r²SCAN+rVV10": 0.48, "RPBE": 0.78}}, "agreement": {"barrier_from_above": "The 3 functionals span 0.29 eV (13% of rev-vdW-DF2's value), and agree on the sign.", "binding_energy": "The 3 functionals span 1.25 eV (22% of rev-vdW-DF2's value), and agree on the sign.", "top_over_the_free_atom": "The 3 functionals span 1.01 eV (29% of rev-vdW-DF2's value), and agree on the sign."}, "rates": {"about": "log₁₀ of the passages a second of an atom at the upper landing, by Arrhenius's law with an assumed, and not calculated, attempt frequency of 10¹³ per second. It leaves out getting away on the far side, and the atom's leaving by easier ways.", "at_100_C": {"rev-vdW-DF2": -17.5, "r²SCAN+rVV10": -20.1, "RPBE": -16.2, "spread_in_decades": 3.9}, "at_400_C": {"rev-vdW-DF2": -3.9, "r²SCAN+rVV10": -5.3, "RPBE": -3.2, "spread_in_decades": 2.2}}, "landing_from_above": {"height_A": 1.58, "nearest_neighbours_A": {"Nb": [2.58, 2.58, 2.58]}, "guest_hirshfeld_moment_muB": 0.0, "guest_bader_charge_e": -0.59, "largest_move_of_a_sheet_atom_A": 0.56, "cell_moment_muB": {"rev-vdW-DF2": 0.0, "r²SCAN+rVV10": 1.68, "RPBE": 1.14}, "work_function_of_the_upper_face_eV": 6.08}, "landing_from_below": {"height_A": -1.94, "nearest_neighbours_A": {"S": [2.26, 2.34, 2.34], "Nb": [2.71, 2.72, 2.91]}, "guest_hirshfeld_moment_muB": 0.0, "guest_bader_charge_e": -0.14, "largest_move_of_a_sheet_atom_A": 0.4, "cell_moment_muB": {"rev-vdW-DF2": 0.0, "r²SCAN+rVV10": 1.7, "RPBE": 0.0}, "work_function_of_the_upper_face_eV": 6.02}, "top_of_the_path": {"height_A": -0.24, "nearest_neighbours_A": {"S": [2.31, 2.38, 2.58], "Nb": [2.68, 2.71, 2.77]}, "guest_hirshfeld_moment_muB": 0.0, "guest_bader_charge_e": -0.29, "sheet_bonds_opened": ["Nb–S from 2.38 to 4.21 Å", "Nb–S from 2.43 to 3.60 Å", "Nb–S from 2.49 to 4.44 Å"], "sheet_bonds_made": ["Nb–S from 3.93 to 2.42 Å"], "largest_move_of_a_sheet_atom_A": 2.19, "cell_moment_muB": {"rev-vdW-DF2": 0.0, "r²SCAN+rVV10": 0.27, "RPBE": 0.0}, "work_function_of_the_upper_face_eV": 5.86, "energy_of_bending_the_sheet_alone_eV": 3.2}, "path": {"about": "From above to below, in rev-vdW-DF2, without the finer mesh. Energies count from the landing from above, and the images' include the smearing's entropy.", "steps": [{"minimum_eV": 0.0, "height_A": 1.58, "nearest_neighbours_A": {"Nb": [2.58, 2.58, 2.58]}}, {"hop": "climbed", "top_eV": 1.5, "images_height_A": [1.58, 1.49, 1.15, 1.07, 1.02, 0.99], "images_eV": [0.0, 0.24, 0.96, 1.18, 1.51, 1.39], "images_cell_moment_muB": [0, 0, 0, 0, 0, 0]}, {"minimum_eV": 1.37, "height_A": 0.99, "nearest_neighbours_A": {"S": [2.31, 2.36, 2.55], "Nb": [2.72, 2.78, 2.95]}}, {"hop": "climbed", "top_eV": 2.1, "images_height_A": [0.99, 0.77, 0.54, 0.57, 0.74, 0.66, 0.55, 0.47], "images_eV": [1.39, 1.53, 1.73, 1.95, 2.12, 1.94, 1.74, 1.55], "images_cell_moment_muB": [0, 0, 0, 0, 0, 0, 0, 0]}, {"minimum_eV": 1.54, "height_A": 0.47, "nearest_neighbours_A": {"S": [2.31, 2.43, 2.48, 2.51], "Nb": [2.77, 2.82, 2.99]}}, {"hop": "climbed", "top_eV": 2.29, "images_height_A": [0.47, -0.24, -0.94, -1.46, -1.75, -1.92, -1.47, -1.33, -1.59], "images_eV": [1.55, 2.32, 2.05, 2.2, 2.19, 1.32, 1.15, 0.85, 0.0], "images_cell_moment_muB": [0, 0, 0, 0, 0, 0, 0, 0, 0], "its_dips_relaxed": [{"minimum_eV": 2.02, "height_A": -0.92, "nearest_neighbours_A": {"S": [2.31, 2.36, 2.5], "Nb": [2.65, 2.72, 2.81]}}]}, {"minimum_eV": 0.0, "height_A": -1.59, "nearest_neighbours_A": {"Nb": [2.58, 2.58, 2.58]}}, {"hop": "climbed", "top_eV": 1.41, "images_height_A": [-1.59, -1.43, -1.39, -1.6, -1.94], "images_eV": [0.0, 0.65, 1.02, 1.42, 1.31], "images_cell_moment_muB": [0, 0, 0, 0, 0]}, {"minimum_eV": 1.29, "height_A": -1.94, "nearest_neighbours_A": {"S": [2.26, 2.34, 2.34], "Nb": [2.71, 2.72, 2.91]}}], "crosses_this_far_from_the_axis_A": 1.5, "higher_paths_tops_eV": [2.39, 2.93]}, "structures": {"about": "Cartesian positions in Å, from rev-vdW-DF2, of the guest and of 24 of the sheet's atoms about its way.", "cell": [[13.329, 0.0, 0.0], [-6.664, 11.543, 0.0], [0.0, 0.0, 17.0]], "empty": ["Nb -1.89 1.09 -0.05", "S 0.00 0.00 -1.00", "Nb -3.37 3.80 0.00", "S -1.65 2.89 1.57", "S -1.70 2.93 -1.62", "Nb 0.01 -2.19 -0.06", "S 1.67 -2.87 1.56", "S 1.69 -2.93 -1.63", "Nb 1.90 1.09 -0.06", "S 3.32 -0.01 1.56", "S 3.38 0.00 -1.63", "Nb 0.00 3.83 -0.02", "S 1.65 2.88 1.57", "S 1.69 2.93 -1.63", "S 0.00 5.74 1.56", "S 0.00 5.76 -1.57", "Nb 3.33 -1.92 -0.03", "Nb 3.37 3.80 0.00", "Nb -4.98 1.02 0.00", "S -3.33 -0.01 1.57", "S -3.38 0.00 -1.62", "Nb -3.31 -1.92 -0.02", "S -1.67 -2.87 1.57", "S -1.69 -2.93 -1.63"], "landing_from_above": ["Pt 0.00 0.00 1.57", "Nb -1.74 1.01 -0.05", "S 0.00 0.00 -1.56", "Nb -3.35 3.83 0.00", "S -1.65 2.88 1.56", "S -1.65 2.91 -1.58", "Nb 0.00 -2.01 -0.04", "S 1.68 -2.88 1.56", "S 1.69 -2.89 -1.58", "Nb 1.74 1.01 -0.05", "S 3.33 -0.01 1.56", "S 3.35 -0.02 -1.58", "Nb 0.00 3.89 0.00", "S 1.65 2.88 1.56", "S 1.65 2.91 -1.58", "S 0.00 5.76 1.59", "S 0.00 5.78 -1.57", "Nb 3.36 -1.94 0.00", "Nb 3.35 3.83 0.00", "Nb -5.00 1.00 0.01", "S -3.33 -0.01 1.56", "S -3.35 -0.02 -1.58", "Nb -3.36 -1.94 0.00", "S -1.68 -2.88 1.56", "S -1.69 -2.89 -1.58"], "landing_from_below": ["Pt 0.00 1.64 -1.99", "Nb -1.97 1.15 -0.19", "S 0.00 -0.17 -0.64", "Nb -3.40 3.86 -0.02", "S -1.62 2.90 1.42", "S -1.87 3.05 -1.86", "Nb 0.01 -2.31 0.23", "S 1.77 -2.94 1.71", "S 1.64 -2.93 -1.50", "Nb 1.97 1.16 -0.18", "S 3.27 0.00 1.53", "S 3.44 -0.04 -1.66", "Nb -0.01 3.94 -0.22", "S 1.61 2.90 1.42", "S 1.86 3.05 -1.86", "S 0.00 5.71 1.50", "S 0.00 5.85 -1.69", "Nb 3.34 -1.92 0.01", "Nb 3.40 3.85 -0.01", "Nb -5.00 0.99 0.01", "S -3.28 0.00 1.53", "S -3.44 -0.04 -1.66", "Nb -3.33 -1.92 0.00", "S -1.76 -2.93 1.70", "S -1.64 -2.93 -1.50"], "top_of_the_path": ["Pt -0.62 1.37 -0.49", "Nb -3.14 1.04 -1.33", "S 0.05 -0.08 1.18", "Nb -3.27 4.00 0.04", "S -1.60 2.85 1.38", "S -1.71 2.97 -1.87", "Nb 0.07 -2.08 -0.16", "S 1.63 -2.89 1.53", "S 1.80 -2.85 -1.64", "Nb 1.94 1.11 0.36", "S 3.43 -0.08 1.81", "S 3.35 0.05 -1.38", "Nb 0.05 4.01 0.01", "S 1.73 3.06 1.71", "S 1.63 2.74 -1.47", "S 0.06 5.86 1.56", "S 0.02 5.78 -1.64", "Nb 3.38 -1.93 0.07", "Nb 3.39 3.89 0.04", "Nb -5.34 1.19 0.70", "S -3.32 -0.02 0.80", "S -3.28 -0.66 -2.76", "Nb -3.31 -2.06 -0.55", "S -1.72 -2.83 1.28", "S -1.49 -3.01 -1.85"]}, "run_times": ["relaxation with rev-vdW-DF2 in our DFT code (3 atoms): 11 s on 8 vCPUs (AMD EPYC).", "starting structures, relaxed by the learned potential PET-MAD-S 1.6 (47 atoms): 49 s on 4 vCPUs (AMD EPYC).", "rev-vdW-DF2 relaxations in our DFT code, with searches for lower electronic states, 32 runs (47 to 48 atoms): 53 to 539 s each on 16 vCPUs (AMD EPYC, Intel Xeon).", "a search for resting places and paths, by the learned potential PET-MAD-S 1.6 (48 atoms): 679 s on 8 vCPUs (AMD EPYC).", "rev-vdW-DF2 climbing elastic band in our DFT code, with a search for lower electronic states at its top, 10 runs (48 atoms): 300 to 1,738 s each on 16 vCPUs (AMD EPYC, Intel Xeon).", "single points in our DFT code, with searches for lower electronic states, by rev-vdW-DF2, r²SCAN+rVV10, RPBE, 5 runs (1 to 48 atoms): 348 to 2,960 s each on 16 vCPUs (AMD EPYC, Intel Xeon).", "single points in our DFT code, with searches for lower electronic states, by rev-vdW-DF2 (47 atoms): 355 s on 16 vCPUs (Intel Xeon).", "rev-vdW-DF2 relaxation of the solid metal in our DFT code (1 atoms): 13 s on 8 vCPUs (AMD EPYC)."]}